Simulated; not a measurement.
{"fragment": "HCOOH", "formula": "CH2O2", "covered_by": "O*, 15 in the cell, or 13.5 a nm²", "face": "Mo(321)", "about": "Part of a network of reactions for the thermal atomic layer deposition of Mo on itself. The slab was cut from the crystal at rev-vdW-DF2's lattice (a = 3.149 Å), and is 8.2 Å thick, with its lowest 45% of atoms held. It has narrow (110) terraces, between close-packed steps. In rev-vdW-DF2's tests of this slab with Cl, CO and an adatom, a finer k-mesh than the energies' moved an energy of adsorption by up to 0.02 eV (0.9%), a wider cell (where the site was the same) by 0.010 eV (0.5%), and more held layers by 0.007 eV (0.4%), where the percentages are of those energies' mean size.", "method": "Plane-wave PAW DFT in our DFT code. rev-vdW-DF2 made the structures and vibrations, from starts that learned potentials proposed, and r²SCAN+rVV10, optB88-vdW and RPBE are single points on those structures. optB88-vdW is close kin to rev-vdW-DF2, so their agreement shows little. RPBE has no dispersion, so it binds large fragments too weakly, to the slab and to each other. A star marks what is adsorbed. Energies are electronic, with no zero-point energy unless they say so. PET-MAD ran with D3 dispersion. The slab is Mo66, with its lowest 30 atoms held, in a cell of 1.11 nm² by 25 Å, with a dipole correction. Its k-mesh is 2×2 shifted for structures and 3×3 for energies, which are extrapolated from a Gaussian smearing of 0.2 eV. Each energy had a search for lower electronic states. rev-vdW-DF2's also tested for a magnet, and the other methods have spin only where it found one. In a bond or a structure the slab's atoms are marked (s) and the layer's (l), and z is from the slab's highest atom under the layer alone. Atoms count as bonded within 1.22 times the sum of their covalent radii plus 0.1 Å, and hollows of different stacking aren't told apart. Wavenumbers are with the slab held still, so by the reduced mass the stretch of a bond to one of its atoms is too low, by up to about half where that atom is much the lighter. The layer is held still too, so the stretch of a heavy atom's bond to one of its light atoms can be several times too low. The layer's copies are spectators, and whatever the equation names is added to them. Every structure has that same count, which stay whole on the slab but are arranged anew, and its energy is taken against the layer alone, as its own search arranged it, which needn't be the lowest way. What is added can squeeze the spectators into the rest of a small cell, which can cost more than on a wide face at this coverage. Only a metal atom that is added, bare or in a complex, may bond to spectators, and not if one of its ligands is their like. Any other bond to one counts as another species, and so as another step. Whether such a layer would form, or last at a process's temperature, isn't tested here.", "the_layer_alone_in_rev-vdW-DF2": {"copies_by_their_bonds": {"O to 3 Mo": 7, "O to 4 Mo": 5, "O to 2 Mo": 3}}, "known_errors": ["Against 9 binding energies of H, O and small molecules on Ru, Rh and Ir, derived from measurements, the mean absolute error was 0.33 eV (29% of the mean size) in rev-vdW-DF2, 0.49 (43%) in r²SCAN+rVV10, 0.33 (29%) in optB88-vdW and 0.29 (25%) in RPBE. In rev-vdW-DF2, all of them were too strong. RPBE's error is mostly that of NH₃ and two alkanes, which it binds too weakly or not at all. In rev-vdW-DF2, 7 differences between them of over 0.2 eV (0.61 on average) were 25% off, and 100% had the right sign. So rev-vdW-DF2 missed our pass mark (0.2 eV and 25%, with differences under 50% off and 85% right in sign). Trends between faces are barely tested. No measured case had a halogen, a precursor or a large ligand, or was on Mo or a compound.", "That check is of clean faces. Among spectators only two values were checked, water's binding among O on Ru and CO's barrier to burning among O on Rh (with 0.44 of a layer, against the measured 0.5), and the mean absolute error was 0.18 eV (20% of the mean size) in rev-vdW-DF2, 0.33 (37%) in r²SCAN+rVV10, 0.18 (21%) in optB88-vdW and 0.27 (30%) in RPBE. These are too few for a pass.", "A lower arrangement may exist. A fragment that is no step's reactant has seldom had such a start.", "Of 161 random states and tops on covered faces, a search twice as long from another seed found one lower by over 0.1 eV for 29 (18%), by 1.12 eV at most, and only a higher one for 25. It found one for 1 of the 2 that had none.", "In 14 random cases with no spin in the narrower cells, VASP's r²SCAN+rVV10 gave the saddles' heights over their two ends within 0.008 eV of this program's on average (1.0% of their mean size), and 0.04 eV at worst."], "search": "The learned potential PET-MAD relaxed 68 starts, and then 32 changes to the lowest. Some were set aside, as it bonded to a spectator (10 starts). Another learned potential relaxed the lowest again. DFT relaxed 4 of the proposed structures.", "reaction": "HCOOH(g) → HCOOH*", "in_rev-vdW-DF2": {"bonded": "O to 2 Mo", "bonded_on_the_clean_face": "O to 1 Mo (×2); C to 2 Mo", "bonds_to_the_slab_Å": {"O1–Mo(s)": [2.22, 2.32]}, "own_bonds_Å": {"O1–C2": 1.26, "C2–H3": 1.1, "C2–O4": 1.28, "O4–H5": 1.02}, "bader_charge_e": 0.08, "bader_charges_e": {"O1": -1.17, "C2": 1.57, "H3": 0.13, "O4": -1.09, "H5": 0.63}, "work_function_eV": {"the_layer_alone": 6.08, "with_it": 5.31}, "wavenumbers_cm-1": "76 117 155 188 259 293 676 875 997 1224 1335 1409 1544 2820 3045", "to_the_nearest_spectators_Å": ["H5–O(l) 1.65", "O1–O(l) 2.82", "O1–O(l) 2.82"], "structure_Å": "O1 0.00 0.00 1.57; C2 0.67 0.71 2.37; H3 0.19 1.12 3.27; O4 1.91 1.02 2.22; H5 2.25 0.72 1.31; Mo(s) 0.76 -1.25 -0.10; Mo(s) -1.31 0.65 -0.24; O(l) 2.24 0.40 -0.31; O(l) -0.68 -2.50 0.45; O(l) 2.03 -1.92 1.18"}, "run_times": ["a search for a fragment's layers with the learned potential PET-MAD (92 atoms): 1,956 s on 16 vCPUs (AMD EPYC).", "anneals by molecular dynamics, and relaxations with a learned potential, and not DFT (81 atoms): 141 s on one shared H100.", "relaxations with a learned potential, and not DFT, 2 runs (81 to 86 atoms): 2 to 4 s each on one shared H100.", "rev-vdW-DF2 relaxation of a slab in our DFT code, 9 runs (81 to 86 atoms): 82 to 222 s each on 16 vCPUs (AMD EPYC, Intel Xeon).", "rev-vdW-DF2 single point on a slab in our DFT code, with a search for lower electronic states, 5 runs (81 to 86 atoms): 22 to 520 s each on 16 vCPUs (AMD EPYC).", "a search for a fragment's poses with the learned potential PET-MAD (71 atoms): 361 s on 16 vCPUs (Intel Xeon).", "a search for a fragment's poses among spectators with the learned potential PET-MAD (86 atoms): 411 s on 16 vCPUs (AMD EPYC).", "r²SCAN+rVV10 single point on a slab in our DFT code, with a search for lower electronic states, 3 runs (81 to 86 atoms): 199 to 481 s each on 16 vCPUs (AMD EPYC, Intel Xeon).", "optB88-vdW single point on a slab in our DFT code, with a search for lower electronic states, 3 runs (81 to 86 atoms): 62 to 76 s each on 16 vCPUs (AMD EPYC).", "RPBE single point on a slab in our DFT code, with a search for lower electronic states, 3 runs (81 to 86 atoms): 53 to 65 s each on 16 vCPUs (AMD EPYC, Intel Xeon).", "rev-vdW-DF2 force constants of an adsorbate by finite differences in our DFT code (86 atoms): 651 s on 16 vCPUs (Intel Xeon)."]}